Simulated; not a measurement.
{"formula": "GdCuO2", "space_group": "P6_3/mmc", "property": "band gap", "method": {"name": "HSE06, without phonons or spin–orbit coupling", "program": "dft", "known_error": "In our tests on 80 compounds of Cu or Ag, HSE06 missed the measured gap by 0.35 eV on average, and was usually too narrow."}, "notes": ["Whether the gap is direct is judged in the zone of the magnetic cell, which is 4 times as large as the crystal's primitive cell and folds its bands.", "HSE06 with spin–orbit coupling isn't set up here for magnets.", "The remaining notes are on the crystal's structure and ground state.", "r²SCAN binds monovalent Cu in oxides too weakly against divalent Cu and the metal, by about 0.1 eV for each Cu atom in our test against measurement. So it makes Cu₂O unstable against CuO and Cu, though the real one is stable.", "r²SCAN can choose the wrong magnetic order, or give one to a crystal that really has none."], "values": {"band_gap_eV": 3.93, "gap_type": "indirect", "least_direct_gap_eV": 4.03, "band_gap_with_spin_orbit_eV": null}, "structure": {"cell": {"a": 3.612, "c": 11.331}, "sites": [["Gd", "2a", 0, 0, 0], ["Cu", "2c", "1/3", "2/3", 0.25], ["O", "4f", "1/3", "2/3", 0.0909]], "relaxed_in": "r²SCAN", "starting_structure": "a calculated one from the Open Quantum Materials Database"}, "ground_state": {"method": "r²SCAN", "program": "dft", "energy_above_hull_meV_per_atom": 21, "band_gap_eV": 2.96, "magnetic_order": "antiferromagnetic"}, "run_times": {"this_property": ["HSE06 single point with band energies (32 atoms, 18 k-points, bands at 3 k-points, spin-polarised): 4.2 min on 32 vCPUs (AMD EPYC)."]}}